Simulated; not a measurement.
{"formula": "NiCr2Ti3(PO4)6", "space_group": "P1", "property": "electric field gradients and quadrupole couplings", "method": {"name": "r²SCAN+U (U = 2.4 eV on Ni, 1 eV on Cr and 1.4 eV on Ti)", "program": "our DFT code", "known_error": "In our tests on 74 crystals, none a known magnet or with a U, 83 quadrupole couplings lay typically 10% from the measured ones, but small ones can be far off, and in four salts with nearly degenerate d orbitals Fe's Mössbauer splittings were mostly 1.6 to 3 times too large."}, "notes": ["The gradients are for atoms at rest. Vzz is the tensor's principal value of largest size. A coupling is the size of eQVzz/h, for the isotope's tabulated quadrupole moment Q (Stone, IAEA, INDC(NDS)-0833, 2021). A site's number counts its element's sites in the structure's order.", "The gradient at Ni is less sure than the known error says. In our repeats of gradients over 0.3 × 10²¹ V/m² that passed our other checks, our DFT code's and VASP's sizes differed by over a quarter at 17 of 48 sites of Ni and 12 of 44 of Ir, against 4% of all others.", "The gradients are those of the magnetic state, whose order, uneven filling of the orbitals or slight distortion can give a site a gradient or an asymmetry that the structure's symmetry forbids. Where it makes a site's atoms differ, the largest is given. An NQR line leaves out the hyperfine field of that order, which would split it.", "The remaining notes are on the crystal's structure and ground state.", "In our tests on oxides, the gap in r²SCAN with a U missed measured ones by 0.5 eV on average, and was about as often too wide as too narrow.", "r²SCAN+U can choose the wrong magnetic order, or give one to a crystal that really has none.", "With a U, an order of the d orbitals can distort a crystal far more than it really does."], "caution": "Some of these results are doubtful; see the notes after them.", "values": {"sites": {"Ni": {"Vzz_1e21_V_per_m2": -2.42, "asymmetry": 0.91, "isotope": "61Ni", "quadrupole_coupling_size_MHz": 9.47, "highest_NQR_line_MHz": 5.34}, "Cr1": {"Vzz_1e21_V_per_m2": -8.68, "asymmetry": 0.47, "isotope": "53Cr", "quadrupole_coupling_size_MHz": 31.5, "highest_NQR_line_MHz": 16.3}, "Cr2": {"Vzz_1e21_V_per_m2": -8.1, "asymmetry": 0.58, "isotope": "53Cr", "quadrupole_coupling_size_MHz": 29.4, "highest_NQR_line_MHz": 15.5}, "Ti1": {"Vzz_1e21_V_per_m2": -3.06, "asymmetry": 0.54, "Vzz_axis": "towards a neighbouring O", "isotope": "49Ti", "quadrupole_coupling_size_MHz": 18.3, "highest_NQR_line_MHz": 3.8}, "Ti2": {"Vzz_1e21_V_per_m2": -2.91, "asymmetry": 0.57, "Vzz_axis": "towards a neighbouring O", "isotope": "49Ti", "quadrupole_coupling_size_MHz": 17.4, "highest_NQR_line_MHz": 3.6}, "Ti3": {"Vzz_1e21_V_per_m2": -2.97, "asymmetry": 0.58, "Vzz_axis": "towards a neighbouring O", "isotope": "49Ti", "quadrupole_coupling_size_MHz": 17.7, "highest_NQR_line_MHz": 3.67}, "P1": {"Vzz_1e21_V_per_m2": -2.23, "asymmetry": 0.71}, "P2": {"Vzz_1e21_V_per_m2": -3.47, "asymmetry": 0.24}, "P3": {"Vzz_1e21_V_per_m2": -3.08, "asymmetry": 0.38}, "P4": {"Vzz_1e21_V_per_m2": -3.56, "asymmetry": 0.39}, "P5": {"Vzz_1e21_V_per_m2": 1.9, "asymmetry": 0.93}, "P6": {"Vzz_1e21_V_per_m2": -3.62, "asymmetry": 0.05}, "O1": {"Vzz_1e21_V_per_m2": 9.84, "asymmetry": 0.05, "isotope": "17O", "quadrupole_coupling_size_MHz": 6.09, "highest_NQR_line_MHz": 1.83}, "O2": {"Vzz_1e21_V_per_m2": 9.36, "asymmetry": 0.41, "isotope": "17O", "quadrupole_coupling_size_MHz": 5.79, "highest_NQR_line_MHz": 1.69}, "O3": {"Vzz_1e21_V_per_m2": 9.79, "asymmetry": 0.51, "isotope": "17O", "quadrupole_coupling_size_MHz": 6.06, "highest_NQR_line_MHz": 1.74}, "O4": {"Vzz_1e21_V_per_m2": 9.93, "asymmetry": 0.08, "isotope": "17O", "quadrupole_coupling_size_MHz": 6.15, "highest_NQR_line_MHz": 1.84}, "O5": {"Vzz_1e21_V_per_m2": 9.37, "asymmetry": 0.23, "isotope": "17O", "quadrupole_coupling_size_MHz": 5.8, "highest_NQR_line_MHz": 1.72}, "O6": {"Vzz_1e21_V_per_m2": 9.56, "asymmetry": 0.7, "isotope": "17O", "quadrupole_coupling_size_MHz": 5.92, "highest_NQR_line_MHz": 1.65}, "O7": {"Vzz_1e21_V_per_m2": 9.43, "asymmetry": 0.46, "isotope": "17O", "quadrupole_coupling_size_MHz": 5.84, "highest_NQR_line_MHz": 1.69}, "O8": {"Vzz_1e21_V_per_m2": 9.63, "asymmetry": 0.09, "isotope": "17O", "quadrupole_coupling_size_MHz": 5.96, "highest_NQR_line_MHz": 1.79}, "O9": {"Vzz_1e21_V_per_m2": 10.1, "asymmetry": 0.21, "isotope": "17O", "quadrupole_coupling_size_MHz": 6.24, "highest_NQR_line_MHz": 1.86}, "O10": {"Vzz_1e21_V_per_m2": 9.64, "asymmetry": 0.66, "isotope": "17O", "quadrupole_coupling_size_MHz": 5.97, "highest_NQR_line_MHz": 1.67}, "O11": {"Vzz_1e21_V_per_m2": 9.42, "asymmetry": 0.74, "isotope": "17O", "quadrupole_coupling_size_MHz": 5.83, "highest_NQR_line_MHz": 1.61}, "O12": {"Vzz_1e21_V_per_m2": 9.38, "asymmetry": 0.08, "isotope": "17O", "quadrupole_coupling_size_MHz": 5.81, "highest_NQR_line_MHz": 1.74}, "O13": {"Vzz_1e21_V_per_m2": 9.75, "asymmetry": 0.08, "isotope": "17O", "quadrupole_coupling_size_MHz": 6.03, "highest_NQR_line_MHz": 1.81}, "O14": {"Vzz_1e21_V_per_m2": 9.41, "asymmetry": 0.36, "isotope": "17O", "quadrupole_coupling_size_MHz": 5.82, "highest_NQR_line_MHz": 1.7}, "O15": {"Vzz_1e21_V_per_m2": 9.46, "asymmetry": 0.82, "isotope": "17O", "quadrupole_coupling_size_MHz": 5.86, "highest_NQR_line_MHz": 1.6}, "O16": {"Vzz_1e21_V_per_m2": 9.68, "asymmetry": 0.16, "isotope": "17O", "quadrupole_coupling_size_MHz": 5.99, "highest_NQR_line_MHz": 1.79}, "O17": {"Vzz_1e21_V_per_m2": 9.87, "asymmetry": 0.14, "isotope": "17O", "quadrupole_coupling_size_MHz": 6.11, "highest_NQR_line_MHz": 1.83}, "O18": {"Vzz_1e21_V_per_m2": 9.36, "asymmetry": 0.48, "isotope": "17O", "quadrupole_coupling_size_MHz": 5.79, "highest_NQR_line_MHz": 1.67}, "O19": {"Vzz_1e21_V_per_m2": 9.57, "asymmetry": 0.69, "isotope": "17O", "quadrupole_coupling_size_MHz": 5.92, "highest_NQR_line_MHz": 1.65}, "O20": {"Vzz_1e21_V_per_m2": 9.61, "asymmetry": 0.17, "isotope": "17O", "quadrupole_coupling_size_MHz": 5.95, "highest_NQR_line_MHz": 1.77}, "O21": {"Vzz_1e21_V_per_m2": 9.67, "asymmetry": 0.02, "isotope": "17O", "quadrupole_coupling_size_MHz": 5.98, "highest_NQR_line_MHz": 1.8}, "O22": {"Vzz_1e21_V_per_m2": 9.79, "asymmetry": 0.57, "isotope": "17O", "quadrupole_coupling_size_MHz": 6.06, "highest_NQR_line_MHz": 1.72}, "O23": {"Vzz_1e21_V_per_m2": 9.51, "asymmetry": 0.78, "isotope": "17O", "quadrupole_coupling_size_MHz": 5.89, "highest_NQR_line_MHz": 1.62}, "O24": {"Vzz_1e21_V_per_m2": 9.23, "asymmetry": 0.15, "isotope": "17O", "quadrupole_coupling_size_MHz": 5.72, "highest_NQR_line_MHz": 1.71}}}, "structure": {"cell": {"a": 8.435, "b": 8.438, "c": 8.571, "alpha": 118.34, "beta": 91.58, "gamma": 119.26}, "sites": [["Ni", "1a", 0, 0, 0], ["Cr", "1a", 0.1424, 0.7234, 0.8641], ["Cr", "1a", 0.6401, 0.7192, 0.358], ["Ti", "1a", 0.2821, 0.4268, 0.7126], ["Ti", "1a", 0.4952, 0.0076, 0.5041], ["Ti", "1a", 0.7852, 0.4214, 0.2092], ["P", "1a", 0.0945, 0.9212, 0.6046], ["P", "1a", 0.1869, 0.5045, 0.106], ["P", "1a", 0.3948, 0.2308, 0.3215], ["P", "1a", 0.5922, 0.9218, 0.8207], ["P", "1a", 0.6907, 0.5049, 0.8946], ["P", "1a", 0.8894, 0.1967, 0.3911], ["O", "1a", 0.0228, 0.5207, 0.1715], ["O", "1a", 0.0551, 0.3798, 0.5827], ["O", "1a", 0.0982, 0.8878, 0.7633], ["O", "1a", 0.1377, 0.1469, 0.671], ["O", "1a", 0.162, 0.2964, 0.0509], ["O", "1a", 0.1895, 0.538, 0.9418], ["O", "1a", 0.2343, 0.0458, 0.1361], ["O", "1a", 0.249, 0.9049, 0.522], ["O", "1a", 0.3386, 0.3504, 0.4852], ["O", "1a", 0.3842, 0.6982, 0.2697], ["O", "1a", 0.3937, 0.7466, 0.811], ["O", "1a", 0.4779, 0.1323, 0.3789], ["O", "1a", 0.5246, 0.5244, 0.8538], ["O", "1a", 0.5526, 0.8917, 0.6287], ["O", "1a", 0.5565, 0.4111, 0.3019], ["O", "1a", 0.634, 0.2762, 0.7395], ["O", "1a", 0.6369, 0.1441, 0.9835], ["O", "1a", 0.7081, 0.5321, 0.0859], ["O", "1a", 0.7288, 0.0342, 0.4295], ["O", "1a", 0.7492, 0.8934, 0.8451], ["O", "1a", 0.8251, 0.32, 0.3494], ["O", "1a", 0.8831, 0.6713, 0.9005], ["O", "1a", 0.897, 0.7467, 0.4428], ["O", "1a", 0.9368, 0.0675, 0.236]], "relaxed_in": "r²SCAN+U (U = 2.4 eV on Ni, 1 eV on Cr and 1.4 eV on Ti)", "starting_structure": "a calculated one from the Materials Project"}, "ground_state": {"method": "r²SCAN+U", "program": "our DFT code", "energy_above_hull_meV_per_atom": 51, "magnetic_order": "ferromagnetic", "kind_of_order_is_decided_in_this_method": false}, "notes_on_the_results": {"notes": ["Where the asymmetry is near 1, Vzz's sign and axis say little.", "The remaining notes are on the crystal's structure and ground state.", "The crystal's relaxation began in space group R3 with 36 atoms in the primitive cell, and didn't keep that symmetry.", "The lowest calculated mixture of competing phases rests on the fitted energy of Ni, with which that metal's compounds are usually off by 0.1 eV for each of its atoms, and seldom by over 0.3. Alloys and other metal-rich compounds of Ni are left out in r²SCAN+U, and one of them might lower the mixture.", "The magnetic order is undecided, since the lowest states are too close to rank with confidence.", "The electrons with a U may settle in several states, and this is the lowest that a search found in this cell."]}, "run_times": {"this_property": ["Our DFT code, r²SCAN+U single point with electric field gradients (36 atoms, 120 k-points, spin-polarised): 3.0 min on 16 vCPUs (AMD EPYC)."]}}